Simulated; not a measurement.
{"formula": "LaIr3", "space_group": "R-3m", "property": "relaxed structure and ground state", "method": {"name": "PBE", "program": "VASP 6.6.1", "in_general": "The crystal is relaxed with density functional theory in VASP, a plane-wave PAW code, using PBE, a GGA functional, with spin. DFT starts from a learned potential's guess (PET-MAD or PET-OMat) where that lies near the starting structure, and from the starting structure too where the guess goes far. A few collinear magnetic orders are tried wherever a moment survives, and the relaxation keeps the starting symmetry unless such an order lowers it. All this is at 0 K, for perfectly ordered crystals, without zero-point energy, spin–orbit coupling, a Hubbard U or long-range dispersion forces. VASP gives the energies, forces and stresses, and our own optimiser moves the atoms and the cell, with the stress corrected for the finite cutoff."}, "values": {"volume_Å3_per_atom": 18.79, "density_g_per_cm3": 15.81, "formation_energy_eV_per_atom": -0.528, "band_gap_eV": 0.0, "magnetic_order": "none"}, "structure": {"cell": {"a": 5.409, "c": 26.702}, "sites": [["La", "3a", 0, 0, 0], ["La", "6c", 0, 0, 0.1396], ["Ir", "3b", 0, 0, 0.5], ["Ir", "6c", 0, 0, 0.3316], ["Ir", "18h", 0.1645, 0.8355, 0.4135]], "relaxed_in": "PBE", "starting_structure": "a calculated one from the Materials Project", "before_relaxation": {"space_group": "R-3m", "cell": {"a": 5.393, "c": 26.583}, "sites": [["La", "3a", 0, 0, 0], ["La", "6c", 0, 0, 0.1396], ["Ir", "3b", 0, 0, 0.5], ["Ir", "6c", 0, 0, 0.3313], ["Ir", "18h", 0.1641, 0.8359, 0.4134]]}}, "notes_on_the_results": {"notes": ["Relaxed LaIr₃: space group R-3m, 12 atoms in the primitive cell, 18.79 Å³ per atom, 15.81 g/cm³", "Neighbours: La1 has 18 Ir (6 at 3.12 and 12 at 3.45 Å) and 2 La at 3.73 Å. La2 has 12 Ir (6 at 3.14, 3 at 3.21 and 3 at 3.42 Å) and 4 La (3 at 3.44 and 1 at 3.73 Å). Ir1 has 6 Ir at 2.78 Å and 6 La at 3.21 Å [icosahedron]. Ir2 has 9 Ir (3 at 2.63, 3 at 2.68 and 3 at 3.12 Å) and 3 La at 3.12 Å. Ir3 has 7 Ir at 2.63 to 2.78 Å and 5 La (2 at 3.14, 1 at 3.42 and 2 at 3.45 Å) [icosahedron].", "Formation energy: −0.528 eV per atom, from double hcp La (space group P6_3/mmc) and fcc Ir (space group Fm-3m).", "Magnetism: no moments. No lower state came from starting with parallel or opposed spins.", "Band gap (PBE): none, so it is a metal. The density of states at the Fermi level, averaged over about 0.1 eV, is 0.95 per eV per atom."]}, "run_times": {"this_calculation": ["VASP, PBE single point, 13 runs (12 atoms): from 55 s (108 k-points, light settings) to 4.2 min (108 k-points, spin-polarised, light settings) on 16 vCPUs, summing to 23 min.", "The learned potential PET-OMat, finite-difference Hessian to precondition DFT's relaxation, 2 runs (12 atoms): 9 to 10 s each on 4 vCPUs (Intel Xeon).", "VASP, PBE relaxation, 2 runs (12 atoms, 2 steps): 98 s (108 k-points) and 3.4 min (242 k-points) on 16 vCPUs (Intel Xeon).", "VASP, PBE single point with band energies (12 atoms, 242 k-points, bands at 68 k-points): 3.5 min on 16 vCPUs (AMD EPYC).", "Together these used 8.5 vCPU-hours."]}}